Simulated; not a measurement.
{"formula": "Cs3Pb2NpSe6", "space_group": "C2/m", "property": "orbital make-up of the electronic states", "method": {"name": "r²SCAN+rVV10, with Löwdin's projections of the states", "program": "our DFT code", "known_error": "In our tests on 61 crystals, our DFT code and VASP agreed within 0.05 eV on a centre and 1 point on a share nine times in ten, but another choice of orbitals often changes a share by 10 to 60% of itself, and typically moves a centre by 0.1 eV, or by 0.3 for an early metal's d and 0.7 for a metal's p."}, "notes": ["Our DFT code projects the states on free atoms' orbitals, made orthogonal by Löwdin's method, and our own script averages over energy, so counts and shares are approximate.", "A shell's centre is the mean energy of the middle 80% of its filled states, over all its element's atoms, and its marks are the means around their 10% and 90% points. Its count includes its share of the bonds, so a formally empty shell has one too.", "Energies are from the Fermi level, and states are counted down to −12 eV, or −17 for Cs 5p, Pb 6s, Pb 6p, Np 6d and Se 4p. A shell may have gaps between its marks, so its centre is a mean and needn't be a level. Weight in a distant band can pull a mark far out, and the centre too.", "In reality the 5f states of Np are much changed by spin–orbit coupling and by correlation, which are left out, so their figures are only a rough guide.", "Densities of states are of both spins, and are converged to about 5%, except beside narrow peaks and in dips. Those at the Fermi level are averaged over about 0.1 eV, so beside a steep edge they take in its tail.", "The empty d shell of Cs isn't projected on, though those of Ca, Sr and Ba are. So the other atoms' figures take in part of that weight, and can read up to about a fifth higher than they would beside one of those three.", "The rest of the states lies in shells that aren't named, such as most elements' outer s, or in no orbital, as between the atoms. Most metals' empty p shells aren't projected on, so their neighbours' counts and shares take in part of that weight.", "The d shell of Np is wide enough to take in part of the neighbours' states, so its weight in the filled states and at the Fermi level can be too high.", "These states are calculated without spin–orbit coupling, which would split Cs 5p, Pb 6p and Se 4p.", "The remaining notes are on the crystal's structure and ground state.", "A partly filled 5f shell has several states in r²SCAN, and a calculation can end in one that is up to 0.1 eV per atom above the lowest, with another gap and another ranking of the magnetic orders.", "The ground state's moments on neptunium are the spins alone, without the orbital moments that spin–orbit coupling brings. The real moments on neptunium, and their order, may be quite different, or they may vanish.", "The ground state's band edges weren't searched for again with spin–orbit coupling, so its gap with that may be too wide. The ground state's two gaps alone don't show whether spin–orbit coupling has inverted the bands.", "r²SCAN+rVV10 can give a metal moments that are too large, or that the real one lacks, and can choose the wrong order."], "caution": "The crystal's structure or ground state is in some doubt; see the notes after the results.", "structure": {"cell": {"a": 7.559, "b": 13.056, "c": 8.603, "beta": 106.78}, "sites": [["Cs", "2a", 0, 0, 0], ["Cs", "4g", 0, 0.3228, 0], ["Pb", "4h", 0, 0.1653, 0.5], ["Np", "2d", 0, 0.5, 0.5], ["Se", "4i", 0.2551, 0, 0.6942], ["Se", "8j", 0.2178, 0.3446, 0.6889]], "relaxed_in": "r²SCAN+rVV10", "starting_structure": "a calculated one from the Alexandria database"}, "values": {"filled_shells": {"Cs 5p": {"electrons_per_atom": 6.0, "centre_eV": -8.5, "lower_mark_eV": -8.9, "upper_mark_eV": -8.3}, "Pb 6s": {"electrons_per_atom": 1.9, "centre_eV": -6.83, "lower_mark_eV": -9.1, "upper_mark_eV": -1.1}, "Pb 6p": {"electrons_per_atom": 1.6, "centre_eV": null, "lower_mark_eV": null, "upper_mark_eV": -1.5}, "Np 6d": {"electrons_per_atom": 2.4, "centre_eV": null, "lower_mark_eV": null, "upper_mark_eV": -0.8}, "Np 5f": {"electrons_per_atom": 3.9, "centre_eV": -0.8, "lower_mark_eV": -1.6, "upper_mark_eV": -0.3}, "Se 4p": {"electrons_per_atom": 4.7, "centre_eV": -1.62, "lower_mark_eV": -3.3, "upper_mark_eV": -0.6}}, "states_at_the_fermi_level_per_eV_per_atom": 0.3, "mean_states_per_eV_per_atom_in_ranges_from_the_fermi_level": {"−1.5 to 0 eV": 1.12, "−0.3 to 0 eV": 0.42, "0 to 0.3 eV": 0.25, "0 to 1.5 eV": 0.22}, "shares_at_the_fermi_level_percent": {"Se 4p": 59, "Np 5f": 24, "Pb 6s": 11, "Np 6d": 2, "Pb 6p": 1, "the rest": 3}, "states_at_the_fermi_level_per_eV_per_atom_of_its_element": {"Pb 6s": 0.2, "Pb 6p": 0.023, "Np 6d": 0.069, "Np 5f": 0.85, "Se 4p": 0.35}}, "ground_state": {"method": "r²SCAN+rVV10", "program": "our DFT code", "energy_above_hull_meV_per_atom": 0, "magnetic_order": "antiferromagnetic", "kind_of_order_is_decided_in_this_method": false}, "notes_on_the_results": {"notes": ["Part of Pb 6p lies far down, among the s bands, which pull its lower mark down to −11.7 eV, and can pull its centre too, which comes out at −3.37 eV, so neither is given as a value.", "Part of Np 6d lies far down, among the s bands, which pull its lower mark down to −12.0 eV, and can pull its centre too, which comes out at −3.58 eV, so neither is given as a value.", "Within 1.5 eV of the Fermi level the density of states, per eV and atom and averaged over about 0.1 eV, is highest (1.94) at −0.95 eV. It stays above half of that from −1.43 to −0.48 eV. Unaveraged, it is under 0.002, as in a gap or a very light band, from about +0.38 to +1.18 eV.", "The remaining notes are on the crystal's structure and ground state.", "The magnetic order is undecided, since the states that were compared may fill their orbitals differently.", "The ground state's Fermi level lies about 0.4 eV below a gap of about 0.8 eV, with 2 holes between them for every 24 atoms. r²SCAN puts the filled 5f levels of neptunium too high and the empty ones too low, which can close a gap."]}, "run_times": {"this_property": ["Our DFT code, r²SCAN+rVV10 single point with density of states, with its SCF unconverged (24 atoms, 75 k-points, 432-point k-mesh for the density of states, spin-polarised): 9.4 min on 16 vCPUs (Intel Xeon).", "Our DFT code, r²SCAN+rVV10 single point with density of states (24 atoms, 75 k-points, 432-point k-mesh for the density of states, spin-polarised): 27 min on 32 vCPUs (Intel Xeon).", "Together these used 17 vCPU-hours."]}}